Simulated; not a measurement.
{"formula": "Ca5Ti2N6", "space_group": "C2/c", "property": "refractive index and optical absorption", "method": {"name": "r²SCAN by independent particles, moved to HSE06's gap, without excitons, local fields, phonons or spin–orbit coupling", "program": "dft", "known_error": "In our tests on 54 crystals with direct gaps over 1.2 eV, it missed the refractive index measured below the gap by 3% on average, while Abbe numbers were about a quarter too high, and absorption near the edge was often only half the measured."}, "notes": ["The onsets share the error of HSE06's gap. In our tests on 150 semiconductors to which it gave 1 to 4 eV, HSE06 missed the measured gap by 0.3 eV on average, and was up to about 1 eV too narrow in ionic ones.", "The remaining notes are on the crystal's structure and ground state.", "The gap in r²SCAN is typically 20 to 30% too narrow, by our tests."], "structure": {"cell": {"a": 10.241, "b": 6.499, "c": 12.826, "beta": 103.5}, "sites": [["Ca", "4e", 0, 0.158, 0.25], ["Ca", "8f", 0.0282, 0.2439, 0.0069], ["Ca", "8f", 0.1564, 0.3526, 0.7258], ["Ti", "8f", 0.2254, 0.41, 0.4313], ["N", "8f", 0.0499, 0.4908, 0.8761], ["N", "8f", 0.1427, 0.0009, 0.6425], ["N", "8f", 0.2102, 0.1151, 0.4144]], "relaxed_in": "r²SCAN", "starting_structure": "a calculated one from the Materials Project"}, "values": {"refractive_index_at_long_wavelengths": 2.3, "electronic_permittivity": 5.29, "refractive_index_at_589_nm": 2.43, "refractive_index_at_589_nm_by_polarisation": {"at 9° from c": 2.4, "nearly perpendicular to the bc plane": 2.44, "along b": 2.46}, "birefringence_at_long_wavelengths": 0.041, "birefringence_at_589_nm": 0.063, "abbe_number": 12, "onset_of_direct_absorption_at_1_per_μm_eV": 3.02, "onset_above_band_gap_eV": 0.23, "onset_of_direct_absorption_at_10_per_μm_eV": 3.45, "direct_absorption_at_589_nm_per_μm": 0, "efficiency_of_an_ideal_solar_cell_0.5_μm_thick_by_direct_absorption_percent": 3.9}, "ground_state": {"method": "r²SCAN", "program": "dft", "energy_above_hull_meV_per_atom": 71, "magnetic_order": "none"}, "notes_on_the_results": {"notes": ["Every transition is moved up by 0.60 eV, which makes the least direct gap 2.81 eV, as in HSE06. That is also its band gap, to within 0.02 eV.", "The transition across r²SCAN's least direct gap, at Γ, is forbidden or nearly so: its Kane energy 2|p|²/m is under 0.01 eV. The first transition at that point whose mean Kane energy is 1 eV or more lies 1.19 eV higher.", "Some polarisation reaches 1 per μm at 2.97 eV, and at 3.23 eV all of them do, a spread of 0.26 eV. The first polarisation lies at 4° from c and the last along b, 90° apart.", "Up to 10 eV, the mean ε₂, smoothed by 0.1 eV, has a peak of 7.3 at 5.7 eV.", "Sunlight (AM1.5G) offers 3.2 mA/cm² above the band gap of 2.79 eV, of which a film 500 nm thick on a mirror, with no reflection at its front, absorbs 1.7. With only the radiative loss of a perfect absorber with that gap, a film's efficiency would be 3.9%.", "The remaining notes are on the crystal's structure and ground state.", "Another structure of this formula, one built by analogy with a form of Ba₅Ti₂N₆, in space group P-1, lies 61 meV per atom below the crystal."]}, "run_times": {"this_property": ["HSE06 single point with band energies (26 atoms, 30 k-points, bands at 7 k-points): 58 s on 16 vCPUs (AMD EPYC).", "r²SCAN single point with independent-particle optics (26 atoms, 42 k-points, 259 bands, k·p interpolation between the k-points): 2.4 min on 4 vCPUs (AMD EPYC).", "r²SCAN single point with independent-particle optics (26 atoms, 42 k-points, 1 k-point for the optics, 109 empty bands): 40 s on 4 vCPUs (AMD EPYC).", "Together these used 28 vCPU-minutes."]}}